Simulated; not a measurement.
{"formula": "Ba2TiSnO6", "space_group": "Fm-3m", "property": "large polarons", "method": {"name": "r²SCAN, by Fröhlich's model and Feynman's solution of it, from the band masses, the Born charges and the vibrations at Γ", "program": "dft", "known_error": "In our tests on six simple semiconductors and halides, the electrons' coupling lay within 20% of the value that follows from measurements in five (listed by Devreese, arXiv:cond-mat/0004497) and was half of it in CuCl (whose measured phonon we took from memory), and holes, edges of d or f bands and compounds of Pb, Bi or Po weren't tested."}, "notes": ["Spin–orbit coupling is left out. Where an edge is made of the levels of Sn, other than s levels, it can change that carrier's mass severalfold, and the other values change with the mass.", "Masses are in electron masses, at the polar phonons' energy from each band edge, and α is the Fröhlich coupling. The model leaves out short-range forces, which can trap a carrier whatever its α.", "The remaining notes are on the crystal's structure and ground state.", "In a wide-gap oxide of Ti, V, Nb, Ta, Mo or W, the gap in r²SCAN is typically 0 to 15% below the measured edge of absorption, by our tests."], "values": {"electron_frohlich_coupling": 4.03, "electron_polaron_binding_meV": 320, "electron_polaron_mass_m_e": 11, "hole_frohlich_coupling": 3.11, "hole_polaron_binding_meV": 243, "hole_polaron_mass_m_e": 3.7, "mean_longitudinal_polar_phonon_meV": 75}, "structure": {"cell": {"a": 8.124}, "sites": [["Ba", "8c", 0.25, 0.25, 0.25], ["Ti", "4a", 0, 0, 0], ["Sn", "4b", 0.5, 0.5, 0.5], ["O", "24e", 0.2441, 0, 0]], "relaxed_in": "r²SCAN", "starting_structure": "a calculated one from the Alexandria database"}, "ground_state": {"method": "r²SCAN", "program": "dft", "energy_above_hull_meV_per_atom": 0, "magnetic_order": "none"}, "notes_on_the_results": {"notes": ["ε∞ is 4.87 and ε₀ is 29.8, and 1/ε∞ − 1/ε₀, as a mean over directions, is 0.172. The longitudinal polar modes that screen most lie between 56 and 85 meV.", "Electrons, at X: the conductivity mass is 3.2, and α uses ⟨√m⟩² = 3.0, over 2 bands. Summed over the polar modes, α is 4.03, and with a mean phonon of 75 meV the length √(ħ/2mω) is 4.1 Å. The polaron is bound by 320 meV, and its mass is 11. With the band's anisotropy, the coupling is taken to add to the polaron's mass as α = 4.64 would in a round band. The bands' mixing, which is left out, would make the polaron heavier. By direction and band, the masses run from about 0.46 to 12 or more, so one mass stands for them only roughly. So heavy a carrier, with so short a length, may really be a small polaron, which this model doesn't describe.", "Holes, at Γ: the conductivity mass is 1.8, and α uses ⟨√m⟩² = 1.8, over 3 bands. Summed over the polar modes, α is 3.11, and with a mean phonon of 75 meV the length √(ħ/2mω) is 5.4 Å. The polaron is bound by 243 meV, and its mass is 3.7. The bands' mixing, which is left out, would make the polaron heavier. By direction and band, the masses run from about 0.80 to 15 or more, so one mass stands for them only roughly. So heavy a carrier, with so short a length, may really be a small polaron, which this model doesn't describe. At 0.77 Å⁻¹ from this edge the band is still within 0.05 eV of it, where even the heaviest fitted mass would put it 0.15 eV away. So the band is flatter along that way than the model takes it to be, or has another valley there, and these carriers' values are rough."]}, "run_times": {"this_property": ["r²SCAN DFPT Γ-point phonons, permittivity and Born charges with their ground state (10 atoms, 4×4×4 k-mesh, further k-points of its own for the field's response): 24 s on 4 vCPUs (AMD EPYC).", "r²SCAN single point with band energies, 2 runs (10 atoms, 4×4×4 k-mesh): 9 s (bands at 56 k-points) and 9 s (bands at 49 k-points) on 4 vCPUs (AMD EPYC).", "Together these used 2.8 vCPU-minutes."]}}